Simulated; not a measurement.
{"formula": "BaNiF4", "space_group": "Cmc2_1", "property": "the electronic and static permittivities, Born charges and optical vibrations at Γ", "method": {"name": "the dielectric response, starting from the crystal as relaxed in r²SCAN+U (U = 2.4 eV on Ni)", "program": "our DFT code", "run_in": "r²SCAN+U, with HSE06's ε∞", "as_run": ["Our DFT code calculated the vibrations at Γ and the Born charges in r²SCAN+U, from the forces and the Berry phases with atoms moved, for the relaxed crystal, in its magnetic order and averaged over that order's domains. Perturbation theory here doesn't take that functional with spin, so the electronic permittivity is HSE06's, on the same structure. In our tests HSE06's electronic permittivity was 5% below the measured one in MnO, and 7 to 25% below PBEsol+U's in four oxides."], "by_quantity": ["birefringence: HSE06, on the structure from r²SCAN+U, of the electrons alone, at long wavelengths; in size", "electronic permittivity: HSE06, on the structure from r²SCAN+U", "refractive index: HSE06, on the structure from r²SCAN+U, of the electrons alone, at long wavelengths"], "in_general": "Perturbation theory gives the electronic permittivity and, except in most magnets, the Born charges. Where it can't take the ground state's functional, another stands in. Harmonic vibrations give the ions' part. Against measurements, r²SCAN's electronic permittivity was typically 5% off (HSE06's 2%), at worst 31% high or 66% low, and the top frequency 3%. Across 120 crystals, r²SCAN's static permittivity was typically 4% off below 20, and 21% above. Our DFT code gives the electrons' response and force constants. A repeat uses VASP. Our own scripts take slopes where runs give only forces or Berry phases, impose symmetry and sum rules, find the modes, and apply Gonze and Lee's formulas."}, "notes": ["Our DFT code calculated the vibrations at Γ and the Born charges in r²SCAN+U, from the forces and the Berry phases with atoms moved, for the relaxed crystal, in its magnetic order and averaged over that order's domains. Perturbation theory here doesn't take that functional with spin, so the electronic permittivity is HSE06's, on the same structure. In our tests HSE06's electronic permittivity was 5% below the measured one in MnO, and 7 to 25% below PBEsol+U's in four oxides."], "structure": {"cell": {"a": 4.171, "b": 14.468, "c": 5.801}, "sites": [["Ba", "4a", 0, 0.1453, 0], ["Ni", "4a", 0, 0.4117, 0.0376], ["F", "4a", 0, 0.0803, 0.542], ["F", "4a", 0, 0.3014, 0.2375], ["F", "4a", 0, 0.3318, 0.7663], ["F", "4a", 0, 0.4739, 0.3517]], "relaxed_in": "r²SCAN+U (U = 2.4 eV on Ni)", "starting_structure": "a measured one from the Crystallography Open Database"}, "values": {"electronic_permittivity": "2.39 (in HSE06, on the structure from r²SCAN+U)", "static_permittivity": 9.9, "refractive_index": "1.545 (in HSE06, on the structure from r²SCAN+U)", "birefringence": "0.04 (in HSE06, on the structure from r²SCAN+U)", "lowest_optical_vibration_at_Γ_in_cm⁻¹": "53 (in r²SCAN+U)", "highest_vibration_at_Γ_without_the_longitudinal_shift_in_cm⁻¹": "503 (in r²SCAN+U)", "highest_vibration_at_Γ_with_the_longitudinal_shift_in_cm⁻¹": 524}, "notes_on_the_results": {"notes": ["Electronic permittivity ε∞, with the ions held: 2.44 along a, 2.32 along b and 2.40 along c, with a mean of 2.39. Well below the gap and above the vibrations, the mean gives a refractive index of 1.545, and the birefringence is 0.040.", "Born charges in e, as means over directions: Ba +2.67 (principal values +2.35, +2.79 and +2.86), Ni +2.10, F1 −1.19 (principal values −1.74, −1.04 and −0.78), F2 −1.22, F3 −1.21 (principal values −1.44, −1.22 and −0.98), F4 −1.15 (principal values −1.61, −0.93 and −0.92). For a shift and a field along c they are +2.68, +2.19, −1.02, −1.19, −1.40 and −1.27.", "Static permittivity, with the ions free and the cell held: 7.72 along a, 14.1 along b and 8.03 along c, with a mean of 9.93. Of the 7.55 that the ions add to the mean, 2.79 comes from the vibration at 53 cm⁻¹ (kinetic energy 61% Ba and 29% F) and 1.09 from that at 230 cm⁻¹ (68% F and 29% Ni). The polar vibrations' mean frequency, weighted by what each adds and taken over inverse squares, is 78 cm⁻¹.", "Optical vibrations at Γ, without the longitudinal shift, run from 53 to 503 cm⁻¹, and number 33. The lowest one's kinetic energy is 61% Ba and 29% F, and the highest one's 95% F. With the field that a long polar wave brings, the highest frequency in any direction is 524 cm⁻¹, and that vibration's kinetic energy is 82% F and 17% Ni.", "For comparison, the crystal was relaxed again and calculated wholly in PBEsol, with a U of 6.2 eV on Ni. Its volume there is 0.7% smaller. That gives a mean electronic permittivity of 2.60 and a static one of 11.4, with the lowest vibration at 47 cm⁻¹."]}, "run_times": {"this_calculation": ["Our DFT code, r²SCAN+U finite-difference Γ-point phonons with their ground state (24 atoms, 24 k-points, spin-polarised): 71 min on 16 vCPUs (Intel Xeon).", "Our DFT code, r²SCAN+U single point with Berry-phase polarisation, 37 runs (24 atoms, 36 k-points, spin-polarised): 65 s to 6.5 min each on 16 vCPUs, summing to 80 min.", "Our DFT code, HSE06 single point (24 atoms, 8 k-points, spin-polarised): 28 s on 16 vCPUs (AMD EPYC).", "Our DFT code, HSE06 DFPT permittivity and Born charges with their ground state (24 atoms, 8 k-points, spin-polarised): 13 min on 16 vCPUs (AMD EPYC).", "Our DFT code, PBEsol+U single point (24 atoms, 24 k-points, spin-polarised): 18 s on 4 vCPUs (AMD EPYC).", "Our DFT code, PBEsol+U single point (24 atoms, 120 k-points, spin-polarised): 31 s on 16 vCPUs (Intel Xeon).", "Our DFT code, PBEsol+U relaxation (24 atoms, 24 k-points, spin-polarised, 5 steps): 10 s on 16 vCPUs (Intel Xeon).", "Our DFT code, PBEsol+U single point with band energies, 2 runs (24 atoms, 120 k-points, spin-polarised): 31 s (bands at 21 k-points) and 41 s (bands at 84 k-points) on 16 vCPUs (AMD EPYC).", "Our DFT code, PBEsol+U DFPT Γ-point phonons, permittivity and Born charges with their ground state (24 atoms, 24 k-points, spin-polarised): 44 min on 16 vCPUs (AMD EPYC).", "Together these used 56 vCPU-hours."]}}